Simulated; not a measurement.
{"formula": "Ca3Pd4Ga2", "space_group": "C2/m", "property": "orbital make-up of the electronic states", "method": {"name": "r²SCAN, with Löwdin's projections of the states", "program": "our DFT code", "known_error": "In our tests on 61 crystals, our DFT code and VASP agreed within 0.05 eV on a centre and 1 point on a share nine times in ten, but another choice of orbitals often changes a share by 10 to 60% of itself, and typically moves a centre by 0.1 eV, or by 0.3 for an early metal's d and 0.7 for a metal's p."}, "notes": ["Our DFT code projects the states on free atoms' orbitals, made orthogonal by Löwdin's method, and our own script averages over energy, so counts and shares are approximate.", "A shell's centre is the mean energy of the middle 80% of its filled states, over all its element's atoms, and its marks are the means around their 10% and 90% points. Its count includes its share of the bonds, so a formally empty shell has one too.", "Energies are from the Fermi level, and states are counted down to −12 eV, or −17 for Ga 4s and Ga 4p. A shell may have gaps between its marks, so its centre is a mean and needn't be a level. Weight in a distant band can pull a mark far out, and the centre too.", "Densities of states are of both spins, and are converged to about 5%, except beside narrow peaks and in dips. Those at the Fermi level are averaged over about 0.1 eV, so beside a steep edge they take in its tail.", "The rest of the states lies in shells that aren't named, such as most elements' outer s, or in no orbital, as between the atoms. Most metals' empty p shells aren't projected on, so their neighbours' counts and shares take in part of that weight.", "The empty d shell of Ca is projected on for the shares, and not for the counts.", "The d shell of Ca is wide enough to take in part of the neighbours' states, so its weight at the Fermi level can be too high."], "structure": {"cell": {"a": 10.435, "b": 4.277, "c": 8.609, "beta": 100.23}, "sites": [["Ca", "2a", 0, 0, 0], ["Ca", "4i", 0.3801, 0, 0.6159], ["Pd", "4i", 0.0936, 0, 0.6372], ["Pd", "4i", 0.276, 0, 0.913], ["Ga", "4i", 0.3136, 0, 0.2203]], "relaxed_in": "r²SCAN", "starting_structure": "a calculated one from the Open Quantum Materials Database"}, "values": {"filled_shells": {"Pd 4d": {"electrons_per_atom": 9.5, "centre_eV": -3.19, "lower_mark_eV": -4.5, "upper_mark_eV": -2.0}, "Ga 4s": {"electrons_per_atom": 1.4, "centre_eV": -6.49, "lower_mark_eV": -8.0, "upper_mark_eV": -1.5}, "Ga 4p": {"electrons_per_atom": 2.5, "centre_eV": -2.65, "lower_mark_eV": -4.8, "upper_mark_eV": -0.3}}, "states_at_the_fermi_level_per_eV_per_atom": 0.44, "mean_states_per_eV_per_atom_in_ranges_from_the_fermi_level": {"−1.5 to 0 eV": 0.36, "−0.3 to 0 eV": 0.4, "0 to 0.3 eV": 0.46, "0 to 1.5 eV": 0.49}, "shares_at_the_fermi_level_percent": {"Ga 4p": 38, "Ca 3d": 20, "Pd 4d": 19, "Ga 4s": 3, "the rest": 20}, "states_at_the_fermi_level_per_eV_per_atom_of_its_element": {"Ca 3d": 0.26, "Pd 4d": 0.19, "Ga 4s": 0.067, "Ga 4p": 0.75}}, "ground_state": {"method": "r²SCAN", "program": "our DFT code", "energy_above_hull_meV_per_atom": 40, "magnetic_order": "none"}, "notes_on_the_results": {"notes": ["Within 1.5 eV of the Fermi level the density of states, per eV and atom and averaged over about 0.1 eV, is highest (0.63) at the upper end of that range. Within 1.5 eV of the Fermi level it is lowest (0.31) at −1.30 eV."]}, "run_times": {"this_property": ["Our DFT code, r²SCAN single point with density of states, 2 runs (9 atoms, 405 k-points, 2,312-point k-mesh for the density of states): 44 to 45 s each on 16 vCPUs (AMD EPYC).", "Of these, the runs added for the analysis of the shells (methods run: r²SCAN) used 12 vCPU-minutes.", "Of these, the runs added for the analysis of the Fermi level (methods run: r²SCAN) used 12 vCPU-minutes.", "A calculation may also rest on runs that weren't added for it."]}}